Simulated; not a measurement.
{"formula": "ZnAs2", "space_group": "P4_32_12", "property": "spin–orbit splittings at the band edges", "method": {"name": "r²SCAN with spin–orbit coupling", "program": "dft", "known_error": "In our tests on 11 semiconductors with no atom heavier than tellurium, r²SCAN's split-off energies were typically 5% under the measured ones (in Carrier and Wei, arXiv:cond-mat/0403409), while its gaps are usually too narrow, and its spin splittings have had only one test against measurement (Sakano et al., arXiv:1205.3005)."}, "notes": ["The bands, and so the gap, were made self-consistent with spin–orbit coupling, with no atom moved.", "Coordinates of k are in the reciprocal axes of the conventional cell.", "The remaining notes are on the crystal's structure and ground state.", "The gap in r²SCAN is typically 20 to 30% too narrow, by our tests."], "structure": {"cell": {"a": 5.378, "c": 19.338}, "sites": [["Zn", "8b", 0.14, 0.3498, 0.1983], ["As", "8b", 0.004, 0.9796, 0.8736], ["As", "8b", 0.1728, 0.6886, 0.4455]], "relaxed_in": "r²SCAN", "starting_structure": "a guess, made by putting other elements into another crystal's structure, and relaxing or resizing it with learned potentials"}, "values": {"r²SCAN_gap_without_the_coupling_eV": 1.33, "r²SCAN_gap_with_the_coupling_eV": 1.32, "valence_top_at": "near k = (0.42, 0.42, 0)", "conduction_bottom_at": "near k = (0.11, 0.11, 0.01)", "valence_spin_splitting_meV": 17, "conduction_spin_splitting_meV": 1}, "measured": ["Measured on ZnAs2 (P21/c): band gap 0.92 eV.", "Measured on ZnAs2 (P21/c): band gap 0.9 eV (298 K).", "Measured on ZnAs2 (monoclinic, P21/c): band gap 1.05 eV (exciton optical spectroscopy)."], "ground_state": {"method": "r²SCAN", "program": "dft", "energy_above_hull_meV_per_atom": 0, "magnetic_order": "none"}, "notes_on_the_results": {"notes": ["Without the coupling, neither edge is a threefold level that lies clear of the other bands, so no split-off energy is given.", "Spins at the valence edge: the band's two branches lie 17 meV apart. The edge lies 0.138 Å⁻¹ from M, where time reversal makes them meet, and 11 meV higher than the band there. At M the level is fourfold, or nearly, so no one linear coefficient describes it. In the directions that were tried, a step of 0.004 Å⁻¹ parts the two levels nearest the gap as an α of up to 0.05 eV Å would, which doesn't count.", "Spins at the conduction edge: the band's two branches lie within 1 meV of each other. The edge lies 0.181 Å⁻¹ from Γ, where time reversal makes them meet, and 71 meV lower than the band there. That is more than the splitting, so the edge has been moved by something else, and no linear coefficient describes it. Close to Γ the band's branches part by 2αk, with α of 0.11 eV Å in every direction, which doesn't count as the edge's."]}, "run_times": {"this_property": ["r²SCAN+SOC single point with band energies (24 atoms, 18 k-points, with a search for the band edges over many further k-points): 3.6 min on 16 vCPUs (AMD EPYC)."]}}